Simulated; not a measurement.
{"material": "GaN with Be on 8.33% of the cation sites and Ti on 8.33% of the cation sites, stress-free", "series": ["GaN with 4 X on cation sites and 4 Ti on cation sites, in a cell of 48 formula units, stress-free: the element X changes", "GaN with n Be on cation sites and n Ti on cation sites, in a cell of 48 formula units, stress-free: the number n changes", "GaN with 4 Be on cation sites and 4 X on cation sites, in a cell of 48 formula units, stress-free: the element X changes"], "method": "Plane-wave PAW DFT in our DFT code, with static nuclei, in a neutral periodic cell of 48 formula units, Ga40Be4Ti4N48. Structures were searched with the learned potential PET-MAD, which also proposed the steps, and relaxed on r²SCAN+rVV10's forces at the k-point (¼, ¼, ¼). Values in r²SCAN, PBEsol and LDA are each relaxed again in that functional, on its own lattice, and HSE06's are single points on the r²SCAN+rVV10 structures. Energies, gaps and charges are taken on four k-points that include Γ, after a search for lower electronic states, which also tries spin in the main method, and in the others if the gap is narrow. A gap is between the last filled and the first empty level there, a defect's included. The smooth cutoff is centred at 570 eV, or 510 eV in HSE06. The cell's size and c/a are free, and it keeps its hexagonal or cubic shape. The cations are in one fixed quasi-random arrangement. Coordinations are Hoppe's effective ones, with their weighted bond lengths. The layered structure is the wurtzite's own cell, relaxed with each column's mean buckling held at zero, so it needn't be a minimum. Rock salt and zinc blende have a quasi-random arrangement of their own. Two cells' levels are lined up by the mean electrostatic potential at their N atoms. There is no vibrational, surface or interface energy.", "known_errors": ["The checks against measurements give mean differences, for r²SCAN+rVV10 unless another method is named. Our marks were set beforehand. A value's is in brackets, and changes between compositions or stresses have to be within 50% of their size, with 80% going the right way.", "The lattice constant a, against AlScN and GaScN films: 0.8% off on 13 values (mark 1%); the changes are 31% off; 9 of 9 go the right way. This met our marks.", "The ratio c/a, against AlScN, AlBN, GaScN and ZnMgO films: 0.9% off on 20 values (mark 1.5%); the changes are 33% off; 12 of 12 go the right way. This met our marks.", "The HSE06 gap, against AlScN, AlBN, AlYN and ZnMgO films: 12% off on 13 values (mark 10%); the changes are 39% off; 7 of 8 go the right way. This missed our marks.", "The dopant's share past which rock salt is lower than wurtzite, against where it first appears in films: 33% off on 4 values (mark 25%). This missed our marks. It's 49% against 35 to 40% in AlScN, 37% against 58% in ZnMgO, and 19% against 30% in AlCrN.", "Other dopants weren't checked, nor the effects of vacancies or strain.", "VASP's r²SCAN+rVV10 differs by 1% on 7 energies (of 339 meV per formula unit on average).", "In undoped crystals, on 33 energies (of 350 meV per formula unit on average), the differences from the RPA are 3% for r²SCAN+rVV10, 5% for r²SCAN, 9% for PBEsol, 6% for LDA and 4% for HSE06.", "A doped cell's stress-free phases are searched twice, the second time harder. So a lower form may remain.", "Another quasi-random arrangement of the dopants changed 36 energies between phases by 5% on average, and 27 meV per formula unit at most."], "energy_over_the_wurtzite_phase_meV_per_formula_unit": {"layered hexagonal (held flat)": {"r²SCAN+rVV10": 372.7, "r²SCAN": 377.6, "PBEsol": 352.8, "LDA": 365.6, "HSE06": 373.2, "methods_agree_on_the_sign": "yes"}, "rock salt": {"r²SCAN+rVV10": 742.1, "r²SCAN": 790.3, "PBEsol": 709.2, "LDA": 720.8, "HSE06": 795.4, "methods_agree_on_the_sign": "yes"}, "zinc blende": {"r²SCAN+rVV10": 2.4, "r²SCAN": 3.0, "PBEsol": 1.1, "LDA": -0.6, "HSE06": 7.0, "methods_agree_on_the_sign": "too close to tell"}}, "lowest_of_these": {"r²SCAN+rVV10": "wurtzite", "r²SCAN": "wurtzite", "PBEsol": "wurtzite or zinc blende (within 2 meV)", "LDA": "zinc blende or wurtzite (within 2 meV)", "HSE06": "wurtzite"}, "changes": {"from": "GaN, stress-free", "the layered hexagonal (held flat) phase's energy over the wurtzite phase's, in meV per formula unit": {"r²SCAN+rVV10": -117.5, "r²SCAN": -117.8, "PBEsol": -115.3, "LDA": -121.4, "HSE06": -116.5, "methods_agree_on_the_sign": "yes"}, "the rock salt phase's energy over the wurtzite phase's, in meV per formula unit": {"r²SCAN+rVV10": -149.2, "r²SCAN": -156.8, "PBEsol": -151.3, "LDA": -159.8, "HSE06": -159.7, "methods_agree_on_the_sign": "yes"}, "the zinc blende phase's energy over the wurtzite phase's, in meV per formula unit": {"r²SCAN+rVV10": -11.3, "r²SCAN": -11.0, "PBEsol": -10.5, "LDA": -11.4, "HSE06": -11.9, "methods_agree_on_the_sign": "yes"}, "the wurtzite phase's gap, in eV": {"r²SCAN+rVV10": -0.3, "r²SCAN": -0.28, "PBEsol": -0.11, "LDA": -0.4, "HSE06": -0.33, "methods_agree_on_the_sign": "yes"}, "the wurtzite phase's last filled and first empty levels, in eV": {"HSE06": [0.12, -0.21]}}, "phases": {"wurtzite": {"search": "PET-MAD relaxed 51 starts, of which 51 kept this phase, and r²SCAN+rVV10 refined 2.", "r²SCAN+rVV10": {"a_A": 3.162, "c_A": 5.122, "c_over_a": 1.62, "mean_u": 0.378, "least_and_most_buckling_of_a_column_A": [0.58, 0.7], "volume_per_cation_site_A3": 22.17, "by_element": {"Ga": {"coordination": 4.0, "bond_A": 1.942, "bader_charge_e": 1.66}, "Be": {"coordination": 3.9, "bond_A": 1.814, "bader_charge_e": 1.73}, "Ti": {"coordination": 4.0, "bond_A": 1.92, "bader_charge_e": 2.04}, "N": {"coordination": 3.9, "bond_A": 1.928, "bader_charge_e": -1.7}}}, "r²SCAN": {"a_A": 3.169, "c_A": 5.133}, "PBEsol": {"a_A": 3.165, "c_A": 5.131}, "LDA": {"a_A": 3.136, "c_A": 5.086}, "gap_eV": {"r²SCAN+rVV10": 2.07, "r²SCAN": 2.08, "PBEsol": 1.78, "LDA": 1.73, "HSE06": 2.93}}, "layered hexagonal (held flat)": {"r²SCAN+rVV10": {"a_A": 3.271, "c_A": 4.706, "c_over_a": 1.439, "mean_u": 0.5, "least_and_most_buckling_of_a_column_A": [0.0, 0.0], "volume_per_cation_site_A3": 21.8, "by_element": {"Ga": {"coordination": 3.5, "bond_A": 1.936, "bader_charge_e": 1.7}, "Be": {"coordination": 3.0, "bond_A": 1.74, "bader_charge_e": 1.74}, "Ti": {"coordination": 4.0, "bond_A": 1.937, "bader_charge_e": 2.06}, "N": {"coordination": 3.4, "bond_A": 1.911, "bader_charge_e": -1.73}}}, "r²SCAN": {"a_A": 3.271, "c_A": 4.746}, "PBEsol": {"a_A": 3.276, "c_A": 4.715}, "LDA": {"a_A": 3.249, "c_A": 4.663}, "gap_eV": {"r²SCAN+rVV10": 1.87, "r²SCAN": 1.87, "PBEsol": 1.58, "LDA": 1.57, "HSE06": 2.79}, "last_filled_and_first_empty_levels'_shifts_from_the_wurtzite_phase_eV": {"HSE06": [0.49, 0.35]}}, "rock salt": {"search": "PET-MAD relaxed 59 starts, of which 59 kept this phase, and r²SCAN+rVV10 refined 7.", "r²SCAN+rVV10": {"a_A": 4.208, "volume_per_cation_site_A3": 18.63, "by_element": {"Ga": {"coordination": 5.9, "bond_A": 2.098, "bader_charge_e": 1.76}, "Ti": {"coordination": 5.3, "bond_A": 2.054, "bader_charge_e": 2.1}, "Be": {"coordination": 3.0, "bond_A": 1.724, "bader_charge_e": 1.74}, "N": {"coordination": 5.3, "bond_A": 2.057, "bader_charge_e": -1.78}}}, "r²SCAN": {"a_A": 4.219}, "PBEsol": {"a_A": 4.216}, "LDA": {"a_A": 4.178}, "gap_eV": {"r²SCAN+rVV10": 1.82, "r²SCAN": 1.81, "PBEsol": 1.25, "LDA": 1.29, "HSE06": 2.58}, "last_filled_and_first_empty_levels'_shifts_from_the_wurtzite_phase_eV": {"HSE06": [0.01, -0.35]}}, "zinc blende": {"search": "PET-MAD relaxed 51 starts, of which 51 kept this phase, and r²SCAN+rVV10 refined 2.", "r²SCAN+rVV10": {"a_A": 4.458, "volume_per_cation_site_A3": 22.15, "by_element": {"Ga": {"coordination": 4.0, "bond_A": 1.942, "bader_charge_e": 1.65}, "Ti": {"coordination": 4.0, "bond_A": 1.919, "bader_charge_e": 2.03}, "Be": {"coordination": 3.9, "bond_A": 1.812, "bader_charge_e": 1.73}, "N": {"coordination": 4.0, "bond_A": 1.928, "bader_charge_e": -1.69}}}, "r²SCAN": {"a_A": 4.467}, "PBEsol": {"a_A": 4.464}, "LDA": {"a_A": 4.423}, "gap_eV": {"r²SCAN+rVV10": 2.49, "r²SCAN": 2.5, "PBEsol": 2.14, "LDA": 2.14, "HSE06": 3.35}, "last_filled_and_first_empty_levels'_shifts_from_the_wurtzite_phase_eV": {"HSE06": [-0.19, 0.23]}}}, "r²SCAN+rVV10_structure_of_the_wurtzite_phase": {"cell_A": [[9.485, 0.0, 0.0], [0.0, 10.952, 0.0], [0.0, 0.0, 10.244]], "fractional_positions": {"Ga": "0.9974 0.9979 0.9982; 0.1688 0.2490 0.9988; 0.0031 0.1640 0.2514; 0.1689 0.4138 0.2509; 0.0038 0.9980 0.5023; 0.1707 0.2421 0.5029; 0.0011 0.1650 0.7509; 0.1715 0.4180 0.7488; 0.0003 0.5004 0.9963; 0.1699 0.7507 0.9907; 0.0010 0.6692 0.2534; 0.1697 0.9206 0.2569; 0.0007 0.5014 0.5040; 0.1687 0.7567 0.5080; 0.0035 0.6684 0.7498; 0.1740 0.9160 0.7461; 0.3384 0.0001 0.9976; 0.5017 0.2474 0.9939; 0.3345 0.1636 0.2557; 0.4964 0.4117 0.2503; 0.4978 0.2439 0.5077; 0.3370 0.1662 0.7463; 0.3385 0.5015 0.9842; 0.4988 0.7561 0.9871; 0.5004 0.9250 0.2528; 0.4956 0.7595 0.5074; 0.4967 0.9180 0.7501; 0.8296 0.2430 0.9962; 0.6630 0.1621 0.2470; 0.6616 0.9999 0.5010; 0.8323 0.2452 0.5029; 0.6621 0.1665 0.7549; 0.8291 0.4153 0.7507; 0.6620 0.4974 0.9890; 0.8307 0.7556 0.9956; 0.8298 0.9225 0.2482; 0.6634 0.4981 0.5081; 0.8340 0.7535 0.5035; 0.6584 0.6635 0.7489; 0.8290 0.9186 0.7553", "Be": "0.3344 0.0008 0.5036; 0.5036 0.4135 0.7509; 0.3354 0.6702 0.7506; 0.6653 0.0000 0.9994", "Ti": "0.3324 0.6670 0.2455; 0.3357 0.5005 0.5099; 0.8335 0.4147 0.2479; 0.6660 0.6681 0.2486", "N": "0.0015 0.9986 0.1894; 0.1681 0.2496 0.1900; 0.0000 0.1662 0.4395; 0.1695 0.4163 0.4421; 0.9998 0.9973 0.6910; 0.1666 0.2507 0.6901; 0.0009 0.1664 0.9406; 0.1670 0.4173 0.9390; 0.0000 0.4998 0.1913; 0.1676 0.7501 0.1880; 0.0017 0.6683 0.4411; 0.1768 0.9211 0.4443; 0.9985 0.4993 0.6909; 0.1777 0.7438 0.6942; 0.9982 0.6679 0.9411; 0.1678 0.9178 0.9376; 0.3327 0.0000 0.1867; 0.4985 0.2496 0.1868; 0.3347 0.1567 0.4435; 0.4981 0.4155 0.4392; 0.3350 0.0017 0.6777; 0.5010 0.2606 0.6942; 0.3327 0.1663 0.9369; 0.5006 0.4136 0.9271; 0.3335 0.5013 0.1851; 0.4995 0.7506 0.1884; 0.3334 0.6658 0.4335; 0.4902 0.9220 0.4409; 0.3416 0.5039 0.6904; 0.4893 0.7462 0.6933; 0.3349 0.6682 0.9281; 0.5102 0.9233 0.9408; 0.6654 0.9996 0.1783; 0.8340 0.2504 0.1906; 0.6657 0.1672 0.4368; 0.8328 0.4168 0.4355; 0.6652 0.0007 0.6876; 0.8329 0.2485 0.6905; 0.6661 0.1555 0.9439; 0.8331 0.4142 0.9423; 0.6653 0.4998 0.1890; 0.8320 0.7494 0.1907; 0.6643 0.6668 0.4359; 0.8325 0.9178 0.4378; 0.6575 0.4941 0.6937; 0.8305 0.7488 0.6912; 0.6662 0.6661 0.9409; 0.8231 0.9224 0.9444"}}, "run_times": ["one phase's search with PET-MAD, and its r²SCAN+rVV10 relaxations in our DFT code, 6 runs (96 atoms): 100 to 334 s each on 8 vCPUs (AMD EPYC 9755, Intel Xeon).", "one route's r²SCAN+rVV10 relaxations and elastic bands in our DFT code, with starts and steps from PET-MAD (96 atoms): 712 s on 8 vCPUs (AMD EPYC 9755).", "r²SCAN+rVV10 single points in our DFT code, with a search for lower electronic states and Bader charges (96 atoms): 1,111 s on 8 vCPUs (AMD EPYC 9755).", "the phases, bands and saddle relaxed again in r²SCAN, in our DFT code, with steps from PET-MAD (96 atoms): 613 s on 8 vCPUs (AMD EPYC 9755).", "r²SCAN single points in our DFT code, with a search for lower electronic states (96 atoms): 445 s on 8 vCPUs (AMD EPYC 9755).", "the phases, bands and saddle relaxed again in PBEsol, in our DFT code, with steps from PET-MAD (96 atoms): 423 s on 8 vCPUs (AMD EPYC 9755).", "PBEsol single points in our DFT code, with a search for lower electronic states (96 atoms): 145 s on 8 vCPUs (AMD EPYC 9755).", "the phases, bands and saddle relaxed again in LDA, in our DFT code, with steps from PET-MAD (96 atoms): 458 s on 8 vCPUs (AMD EPYC 9755).", "LDA single points in our DFT code, with a search for lower electronic states (96 atoms): 112 s on 8 vCPUs (AMD EPYC 9755).", "HSE06 single points in our DFT code, with a search for lower electronic states (96 atoms): 42 s on one H100."]}